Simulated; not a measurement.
{"formula": "Ca2MgZn2", "space_group": "C2/c", "property": "relaxed structure and formation energy", "method": {"name": "r²SCAN", "program": "dft", "known_error": "On alloys and other crystals with few anions or none in our tests, it missed measured formation enthalpies by 0.05 eV per atom and volumes by 1.5% on average. Its competing phases and elements may have used any of our builds. Put on one zero, their energies agreed within 0.13 meV per atom in nine of ten, but about one magnetic run in fifty ended in another state."}, "notes": ["A learned potential took the relaxation's first steps, and DFT finished it. No distortion of lower symmetry was looked for, except any that an order of spins or orbitals brings, so the crystal may be unstable against one.", "The hull is built from a list of measured and predicted phases of these elements, in the same method. Most of those were relaxed by a learned potential and then loosely by DFT, which in a few left the potential's cell as it was.", "The states at the Fermi level are averaged over about 0.1 eV.", "The formation energy is relative to fcc Ca, hcp Mg and hcp Zn."], "structure": {"cell": {"a": 10.352, "b": 5.962, "c": 8.381, "beta": 103.51}, "sites": [["Ca", "8f", 0.1476, 0.1457, 0.1468], ["Mg", "4e", 0, 0.6348, 0.25], ["Zn", "8f", 0.1434, 0.3504, 0.4998]], "relaxed_in": "r²SCAN", "before_relaxation": {"source": "a calculated one from the Alexandria database", "space_group": "C2/c", "cell": {"a": 10.59, "b": 5.957, "c": 8.339, "beta": 103.46}, "sites": [["Ca", "8f", 0.148, 0.1444, 0.1473], ["Mg", "4e", 0, 0.6403, 0.25], ["Zn", "8f", 0.1427, 0.3517, 0.4988]]}}, "values": {"formation_energy_eV_per_atom": -0.226, "energy_above_hull_meV_per_atom": 9, "cohesive_energy_eV_per_atom": 1.99, "band_gap_eV": 0.0, "states_at_fermi_level_per_eV_per_atom": 0.62, "unenhanced_sommerfeld_coefficient_mJ_per_K2_per_mol_of_atoms": 1.45, "density_g_per_cm3": 3.11, "volume_Å3_per_atom": 25.15, "magnetic_order": "none", "dimensions_of_bonding": 3, "is_polar": false, "nearest_neighbours_Å": {"Zn–Zn": 2.51, "Mg–Zn": 2.83, "Ca–Zn": 3.2}, "neighbours": {"Ca": "6 Zn at 3.20 to 3.25 Å, 4 Mg at 3.49 to 3.60 Å and 5 Ca at 3.81 to 3.86 Å", "Mg": "4 Zn (2 at 2.83 and 2 at 2.84 Å) and 8 Ca at 3.49 to 3.60 Å", "Zn": "1 Zn at 2.51 Å, 2 Mg at 2.83 and 2.84 Å and 6 Ca at 3.20 to 3.25 Å"}, "lowest_mixture_of_other_formulas": [{"formula": "CaZn", "space_group": "Pnma", "share_of_atoms": 0.4, "formation_energy_eV_per_atom": -0.252, "structure_is_by_analogy": true}, {"formula": "CaMg2", "space_group": "P6_3/mmc", "share_of_atoms": 0.3, "formation_energy_eV_per_atom": -0.131, "structure_is_from": "the Materials Project"}, {"formula": "CaZn2", "space_group": "Imma", "share_of_atoms": 0.3, "formation_energy_eV_per_atom": -0.318, "structure_is_from": "the Materials Project"}], "energy_above_that_mixture_meV_per_atom": 9}, "notes_on_the_results": {"notes": ["Another structure of this formula, one from Alexandria in space group Immm, lies 3 meV per atom above the crystal, which counts as a tie, and has nearly the same volume.", "No lower state came from starting with parallel or opposed spins."]}, "run_times": {"relaxation_and_ground_state": ["The learned potential PET-MAD, first guess at the structure, which DFT may not use (10 atoms): 22 s on 4 vCPUs (AMD EPYC).", "r²SCAN single point, 3 runs (10 atoms): from 13 s (147 k-points, light settings) to 21 s (48 k-points, spin-polarised) on 4 vCPUs (Intel Xeon), summing to 48 s.", "r²SCAN single point, 9 runs: from 6 s to 18 s (both of those: 10 atoms, 147 k-points, spin-polarised, light settings) on 16 vCPUs, summing to 1.7 min.", "r²SCAN relaxation, 2 runs (10 atoms): 12 s (192 k-points, 4 steps) and 30 s (405 k-points, 3 steps) on 16 vCPUs (Intel Xeon).", "r²SCAN single point with band energies (10 atoms, 200 k-points, bands at 252 k-points): 13 s on 16 vCPUs (AMD EPYC).", "Together these used 47 vCPU-minutes."]}}